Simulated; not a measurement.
{"formula": "C4H8Cl4NOP", "space_group": "P2_1/c", "property": "orbital make-up of the electronic states", "method": {"name": "r²SCAN+rVV10, with Löwdin's projections of the states", "program": "our DFT code", "known_error": "In our tests on 61 crystals, our DFT code and VASP agreed within 0.05 eV on a centre and 1 point on a share nine times in ten, but another choice of orbitals often changes a share by 10 to 60% of itself, and typically moves a centre by 0.1 eV, or by 0.3 for an early metal's d and 0.7 for a metal's p."}, "notes": ["Our DFT code projects the states on free atoms' orbitals, made orthogonal by Löwdin's method, and our own script averages over energy, so counts and shares are approximate.", "A shell's centre is the mean energy of the middle 80% of its filled states, over all its element's atoms, and its marks are the means around their 10% and 90% points. Its count includes its share of the bonds, so a formally empty shell has one too.", "What a shell has below the lowest energy that is counted, as in the 2s bands of N, O and F, is left out, so its count can be short.", "Energies are from the valence-band top, and states are counted down to −12 eV. A shell may have gaps between its marks, so its centre is a mean and needn't be a level. Weight in a distant band can pull a mark far out, and the centre too.", "The shares of the highest filled and the lowest empty state are means over any states that are degenerate with them. Those within 0.3 eV can differ, since a flatter band nearby can outweigh that state.", "The remaining notes are on the crystal's structure and ground state.", "In a crystal of molecules, the gap in r²SCAN+rVV10 was typically 35 to 45% narrower than by G₀W₀ in our tests."], "caution": "Some of these results are doubtful; see the notes after them.", "values": {"filled_shells": {"C 2p": {"electrons_per_atom": 2.9, "centre_eV": -4.84, "lower_mark_eV": -7.9, "upper_mark_eV": -2.3}, "H 1s": {"electrons_per_atom": 0.7, "centre_eV": -4.97, "lower_mark_eV": -9.5, "upper_mark_eV": -1.8}, "P 3p": {"electrons_per_atom": 1.4, "centre_eV": -5.54, "lower_mark_eV": -7.6, "upper_mark_eV": -2.8}, "O 2p": {"electrons_per_atom": 4.9, "centre_eV": -2.67, "lower_mark_eV": -5.3, "upper_mark_eV": -1.3}, "N 2p": {"electrons_per_atom": 3.6, "centre_eV": -4.13, "lower_mark_eV": -9.5, "upper_mark_eV": -0.1}, "Cl 3p": {"electrons_per_atom": 5.2, "centre_eV": -2.37, "lower_mark_eV": -5.6, "upper_mark_eV": -0.7}}, "shares_within_0.3_eV_of_the_valence_band_top_percent": {"N 2p": 46, "Cl 3p": 25, "C 2p": 14, "H 1s": 6, "O 2p": 4, "P 3p": 1, "the rest": 4}, "shares_within_0.3_eV_of_the_conduction_band_bottom_percent": {"Cl 3p": 34, "P 3p": 14, "O 2p": 4, "C 2p": 4, "N 2p": 2, "H 1s": 2, "the rest": 41}, "shares_of_the_highest_filled_state_percent": {"N 2p": 49, "Cl 3p": 23, "C 2p": 14, "H 1s": 7, "O 2p": 3, "P 3p": 1, "the rest": 3}, "shares_of_the_lowest_empty_state_percent": {"Cl 3p": 33, "P 3p": 12, "C 2p": 6, "O 2p": 3, "N 2p": 2, "H 1s": 2, "the rest": 41}}, "structure": {"cell": {"a": 8.898, "b": 8.265, "c": 12.897, "beta": 102.71}, "sites": [["C", "4e", 0.1167, 0.1655, 0.1353], ["C", "4e", 0.2142, 0.018, 0.1728], ["C", "4e", 0.2205, 0.522, 0.2209], ["C", "4e", 0.3072, 0.1048, 0.6718], ["H", "4e", 0.0173, 0.1314, 0.0733], ["H", "4e", 0.0741, 0.2138, 0.2026], ["H", "4e", 0.1469, 0.5712, 0.7049], ["H", "4e", 0.1458, 0.0325, 0.7678], ["H", "4e", 0.1555, 0.604, 0.1616], ["H", "4e", 0.319, 0.0465, 0.2315], ["H", "4e", 0.375, 0.1823, 0.7333], ["H", "4e", 0.3887, 0.0453, 0.632], ["P", "4e", 0.1927, 0.1848, 0.4683], ["O", "4e", 0.0754, 0.2199, 0.8962], ["N", "4e", 0.2008, 0.2045, 0.5948], ["Cl", "4e", 0.1711, 0.5563, 0.94], ["Cl", "4e", 0.2745, 0.5763, 0.5636], ["Cl", "4e", 0.3582, 0.6423, 0.3116], ["Cl", "4e", 0.4078, 0.2204, 0.4438]], "relaxed_in": "r²SCAN+rVV10", "starting_structure": "a measured one from the Crystallography Open Database"}, "ground_state": {"method": "r²SCAN+rVV10", "program": "our DFT code", "energy_above_hull_meV_per_atom": 156, "magnetic_order": "none"}, "notes_on_the_results": {"notes": ["The rest of the states lies in shells that aren't named, such as most elements' outer s, or in no orbital, as between the atoms. At the conduction-band bottom it is so large that the named shells are a poor description.", "The remaining notes are on the crystal's structure and ground state.", "Its volume ends 7% smaller than in the measured structure from which it began. The calculation leaves out thermal and zero-point expansion."]}, "run_times": {"this_property": ["Our DFT code, r²SCAN+rVV10 single point with density of states (76 atoms, 3×3×3 k-mesh, 245-point k-mesh for the density of states): 91 s on 16 vCPUs (AMD EPYC)."]}}